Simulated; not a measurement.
{"formula": "In5Te", "space_group": "Cmmm", "property": "relaxed structure and formation energy", "method": {"name": "r²SCAN", "program": "dft", "known_error": "On alloys and other crystals with few anions or none in our tests, it missed measured formation enthalpies by 0.05 eV per atom and volumes by 1.5% on average. Its competing phases and elements may have used any of our builds. Put on one zero, their energies agreed within 0.13 meV per atom in nine of ten, but about one magnetic run in fifty ended in another state."}, "notes": ["A learned potential took the relaxation's first steps, and DFT finished it. No distortion of lower symmetry was looked for, except any that an order of spins or orbitals brings, so the crystal may be unstable against one.", "The values with spin–orbit coupling rest on a further run, with no atom moved. All the others leave it out.", "The hull is built from a list of measured and predicted phases of these elements, in the same method. Most of those were relaxed by a learned potential and then loosely by DFT, which in a few left the potential's cell as it was.", "The states at the Fermi level are averaged over about 0.1 eV.", "A label such as In1 counts that element's sites, in the structure's order.", "Our list of phases has no other structure of this formula, so none was compared."], "caution": "Some of these results are doubtful; see the notes after them.", "structure": {"cell": {"a": 4.315, "b": 13.754, "c": 5.756}, "sites": [["In", "2a", 0, 0, 0], ["In", "4i", 0, 0.3311, 0], ["In", "4j", 0, 0.168, 0.5], ["Te", "2c", 0.5, 0, 0.5]], "relaxed_in": "r²SCAN", "before_relaxation": {"source": "a calculated one from the Alexandria database", "space_group": "Cmmm", "cell": {"a": 4.199, "b": 16.201, "c": 5.032}, "sites": [["In", "2a", 0, 0, 0], ["In", "4i", 0, 0.3305, 0], ["In", "4j", 0, 0.1642, 0.5], ["Te", "2c", 0.5, 0, 0.5]]}}, "values": {"formation_energy_eV_per_atom": -0.025, "energy_above_hull_meV_per_atom": 135, "cohesive_energy_eV_per_atom": 2.4, "band_gap_eV": 0.0, "states_at_fermi_level_per_eV_per_atom": 0.42, "unenhanced_sommerfeld_coefficient_mJ_per_K2_per_mol_of_atoms": 1.0, "density_g_per_cm3": 6.82, "volume_Å3_per_atom": 28.46, "magnetic_order": "none", "formation_energy_with_spin_orbit_eV_per_atom": -0.022, "band_gap_with_spin_orbit_eV": 0.0, "states_at_fermi_level_with_spin_orbit_per_eV_per_atom": 0.43, "dimensions_of_bonding": 3, "is_polar": false, "nearest_neighbours_Å": {"In–In": 3.1, "In–Te": 3.16}, "neighbours": {"In1": "8 In (4 at 3.17 and 4 at 3.69 Å) and 4 Te at 3.60 Å", "In2": "10 In (4 at 3.10 to 3.17 and 6 at 3.60 to 3.65 Å) and 2 Te at 3.70 Å", "In3": "10 In (2 at 3.12 and 8 at 3.60 to 3.69 Å) and 2 Te at 3.16 Å", "Te": "12 In (4 at 3.16, 4 at 3.60 and 4 at 3.70 Å)"}, "lowest_mixture_of_other_formulas": [{"formula": "In", "share_of_atoms": 0.667}, {"formula": "InTe", "space_group": "P6_3/mmc", "share_of_atoms": 0.333, "formation_energy_eV_per_atom": -0.48, "structure_is_by_analogy": true}], "energy_above_that_mixture_meV_per_atom": 135}, "notes_on_the_results": {"notes": ["The crystal's relaxation moved far from the starting structure.", "Through its 4 Te, In1 shares edges with 12 In, and corners with 20 In (In–Te–In 114 to 180°). Through their 2 Te, In2 and In3 each share edges with 3 In, and corners with 16 In (In–Te–In 63 to 180°).", "The formation energy is relative to tetragonal In and trigonal Te.", "No moments survive from a start with parallel spins."]}, "run_times": {"relaxation_and_ground_state": ["The learned potential PET-MAD, first guess at the structure, which DFT may not use (6 atoms): 11 s on 4 vCPUs (AMD EPYC).", "r²SCAN single point, 3 runs (6 atoms): from 5 s (200 k-points, light settings) to 10 s (72 k-points, spin-polarised) on 4 vCPUs (AMD EPYC), summing to 21 s.", "r²SCAN relaxation (6 atoms, 216 k-points, 8 steps): 24 s on 4 vCPUs (AMD EPYC).", "r²SCAN relaxation (6 atoms, 576 k-points, 15 steps): 28 s on 16 vCPUs (AMD EPYC).", "r²SCAN single point with band energies (6 atoms, 270 k-points, bands at 238 k-points): 8 s on 16 vCPUs (Intel Xeon).", "r²SCAN single point with density of states (6 atoms, 135 k-points, 1,080-point k-mesh for the density of states): 13 s on 4 vCPUs (AMD EPYC).", "r²SCAN+SOC single point with density of states (6 atoms, 135 k-points, 1,080-point k-mesh for the density of states): 19 s on 16 vCPUs (Intel Xeon).", "Together these used 19 vCPU-minutes."]}}